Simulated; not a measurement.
{"material": "amorphous SiO₂/largely crystalline HfO₂ with an oxide layer of 75% Sr and 25% V", "family": "dipole layers between amorphous silica and largely crystalline hafnia", "design": {"dopant": "V", "codopant": "Sr", "share": 75}, "added_cations_1e14_per_cm2": {"Sr": 5.44, "V": 1.81}, "method": "Learned potentials made this structure. NEP89 quenched the two films, and PET-MAD relaxed them, and then, with every mass set to 25 u, melted the middle of the stack at 5000 K, held it at 3200 K for 4.5 ps, cooled it to 1400 K in 9 ps and then to 100 K, and relaxed it. r²SCAN at 500 eV (PAW, Γ point, dipole correction) then relaxed it for up to 12 steps, towards 0.12 eV/Å. Atoms tagged 0 stayed where the potentials put them, and those tagged 2 moved as one body. The undoped stacks' and crystalline oxides' values were calculated beforehand in the DFT code, with the same PAW files. A threshold shift is the vacuum step of a blank, which is the same stack with a layer of HfO₂, less this stack's.", "check_against_measurements": "This method missed its check: for six elements, differences between mean shifts were 0.32 V off, where 0.25 was allowed and predicting no change gives 0.44. That supports a large change's direction, and not its size. The other quantities are unchecked. Measured with Sr alone, in other stacks: the most negative of five caps of unknown dose (Kirsch et al., Applied Physics Letters, 2008), whose shifts were 0.25 to 0.6 V in size (Sivasubramani et al., VLSI Symposium 2007). No measured shift was compared for V.", "limits": "There is no silicon channel, gate metal or fixed charge, and the layer was put at the interface by hand. The potentials have no explicit long-range electrostatics. PET-MAD's energies favour large dipoles more than r²SCAN's do, so it probably exaggerates differences between layers. The slab's free faces can set its gap. The melt's height is fixed by an assumed volume for each oxide, which the added thickness mostly repeats.", "note": "This is one small glass. Its step scatters from glass to glass by 0.6 to 1.2 V, depending on the layer, so only the mean of many is a prediction. A state's shares are as the DFT code divides it among the atoms, and another division would give other shares.", "zero_of_the_shifts": "The blank only adds HfO₂ to HfO₂, which should shift nothing, yet its vacuum step lies 0.26 ± 0.05 V from that of the stack with no layer, for an unknown cause. So the zero of these shifts is unsure by about that much, and those from the blank were mostly more negative than the measured ones.", "threshold_shift_of_all_cells_V": {"mean": -0.966, "standard_error": 0.083, "cells": 128, "mean_from_the_stack_with_no_layer": -0.702}, "r2SCAN": {"vacuum_step_hafnia_less_silica_eV": -0.858, "slab_gap_eV": 3.096, "highest_filled_state_shares": {"Si": 0.0, "O": 0.96, "Hf": 0.04, "Sr": 0.0, "V": 0.0}, "lowest_empty_state_shares": {"Si": 0.0, "O": 0.29, "Hf": 0.04, "Sr": 0.01, "V": 0.66}, "threshold_shift_V": -1.075, "largest_force_left_eV_per_angstrom": 0.087, "dopants": {"Sr": {"effective_coordination_number": 5.85, "oxygen_bond_angstrom": 2.571, "share_of_its_oxygens_on_Si": 0.52, "share_of_its_oxygens_on_Hf": 0.36}, "V": {"effective_coordination_number": 3.82, "oxygen_bond_angstrom": 1.711, "share_of_its_oxygens_on_Si": 0.0, "share_of_its_oxygens_on_Hf": 0.5}}, "Si_O_Si_bridges": 44, "oxygens_on_one_Si": 8, "O_O_bonds": 0}, "structure_from_the_learned_potentials": {"cell_angstrom": [10.5, 10.5, 29.0], "elements": "Si O O O O Si Si O O O Si O Si O O Si Si O Si Si O O O O O O O Si O O Si O O O O O O O Si O Si Si O O Si O Si O O O O Si O O O O Si O O O Si O O Si O O Si O O Si Si Si O Hf Hf O O O O O O O O Hf O Hf O O O O O Hf O Hf O Hf O O O O O Hf Hf O O Hf Hf O O O O O Hf Hf O O O O Hf Hf O O O O Hf Hf O O O O Hf Hf O O Hf Hf O Hf Hf O O O Hf O O Sr Sr Sr V O Sr O O V O Sr Sr O O O O O O", "tags": "0000010110110111001010101011001011000011011001010110110111100001101001002212221211111122212121211221211122121112221111221221121112222221122122111111111111111111111", "positions_angstrom": [[2.89, 8.423, 5.669], [7.888, 6.806, 6.017], [8.286, 2.009, 6.995], [9.665, 8.575, 5.521], [4.387, 8.602, 5.094], [8.882, 1.884, 12.336], [6.776, 9.222, 8.55], [4.261, 4.074, 9.127], [0.139, 4.976, 12.224], [8.072, 8.752, 7.686], [0.128, 10.194, 12.244], [10.333, 6.612, 10.168], [1.938, 3.24, 6.736], [7.761, 0.049, 9.192], [2.497, 6.079, 15.321], [8.779, 6.25, 9.683], [1.843, 8.073, 8.21], [3.144, 2.26, 6.256], [5.746, 9.45, 14.22], [1.388, 6.0, 6.211], [5.498, 2.373, 10.556], [4.971, 0.527, 5.504], [1.682, 9.779, 11.989], [1.742, 9.541, 5.312], [8.399, 5.06, 10.767], [8.966, 5.626, 8.205], [7.806, 7.481, 9.875], [8.956, 4.93, 12.284], [0.643, 9.047, 7.669], [0.4, 2.81, 6.432], [9.191, 0.684, 9.666], [2.182, 4.626, 5.973], [3.864, 8.297, 11.541], [8.615, 3.429, 12.823], [7.006, 9.18, 5.259], [5.868, 2.868, 5.948], [1.496, 6.551, 7.742], [10.315, 5.756, 5.913], [2.281, 8.413, 11.348], [5.816, 9.1, 9.917], [8.16, 8.385, 6.092], [4.161, 1.907, 11.411], [4.19, 2.247, 12.962], [10.125, 0.452, 6.041], [8.85, 5.644, 6.582], [2.821, 2.627, 10.75], [0.329, 9.528, 6.131], [2.038, 8.309, 9.762], [4.987, 1.571, 8.007], [8.867, 1.916, 10.698], [1.561, 7.124, 12.05], [9.874, 1.693, 7.013], [9.865, 10.086, 10.761], [4.056, 0.331, 11.011], [2.157, 7.042, 5.234], [5.52, 0.353, 15.051], [4.906, 9.485, 11.186], [2.095, 5.118, 10.41], [10.005, 9.211, 13.349], [5.635, 9.435, 7.424], [4.702, 1.822, 6.415], [6.578, 3.609, 8.31], [3.113, 8.473, 7.286], [0.911, 5.922, 11.138], [7.876, 0.992, 13.166], [1.97, 3.516, 8.321], [2.755, 3.846, 9.664], [10.328, 1.296, 8.498], [8.047, 4.34, 6.118], [5.354, 2.862, 9.015], [7.188, 3.207, 6.84], [5.518, 9.542, 5.81], [3.513, 2.13, 22.079], [0.013, 0.66, 23.472], [3.903, 10.125, 16.22], [7.009, 2.129, 22.083], [5.258, 4.617, 23.849], [5.264, 7.058, 23.9], [5.286, 8.587, 20.212], [5.265, 9.866, 23.845], [6.927, 6.261, 18.058], [3.588, 3.263, 18.51], [8.592, 8.646, 20.238], [3.554, 9.795, 19.813], [0.236, 1.542, 18.324], [0.108, 4.762, 19.755], [0.01, 4.658, 21.892], [0.007, 7.381, 22.086], [0.018, 9.909, 21.888], [8.902, 0.696, 19.97], [1.766, 9.864, 23.843], [5.303, 7.36, 18.545], [3.51, 4.658, 21.893], [3.364, 4.817, 19.748], [0.011, 2.132, 22.086], [7.055, 4.896, 19.717], [1.772, 8.887, 20.255], [3.511, 7.379, 22.089], [8.759, 4.617, 23.847], [8.959, 6.008, 19.598], [7.015, 7.377, 22.08], [2.211, 1.969, 17.612], [8.703, 7.628, 18.34], [3.946, 5.923, 17.712], [1.765, 1.805, 23.895], [3.514, 0.659, 23.47], [5.427, 2.193, 18.717], [8.757, 7.062, 23.906], [6.949, 8.746, 18.156], [9.005, 1.974, 16.314], [1.69, 5.873, 19.404], [3.517, 9.904, 21.888], [7.011, 5.911, 23.476], [8.759, 3.247, 22.374], [2.277, 0.629, 19.156], [5.784, 9.583, 12.558], [3.98, 8.944, 17.89], [8.787, 3.47, 20.212], [7.01, 0.662, 23.474], [8.761, 8.497, 22.371], [4.272, 1.244, 17.316], [1.759, 4.614, 23.848], [8.765, 9.87, 23.839], [5.19, 5.95, 19.963], [8.768, 2.174, 18.576], [1.76, 8.495, 22.371], [10.055, 9.218, 18.114], [1.683, 3.498, 20.275], [5.39, 3.479, 20.297], [5.259, 1.81, 23.902], [5.26, 3.249, 22.374], [5.264, 8.495, 22.372], [1.755, 7.056, 23.901], [7.012, 9.907, 21.891], [0.006, 5.91, 23.477], [7.116, 10.059, 19.765], [2.474, 3.53, 16.226], [1.762, 3.247, 22.372], [3.508, 5.909, 23.479], [7.912, 4.278, 15.582], [8.759, 1.81, 23.901], [7.012, 4.655, 21.892], [0.249, 10.268, 19.606], [7.112, 0.987, 18.242], [2.188, 0.65, 15.97], [6.973, 6.439, 15.422], [1.888, 2.532, 14.025], [0.192, 6.635, 14.577], [9.361, 3.65, 16.117], [7.141, 8.723, 14.518], [8.0, 8.478, 12.074], [0.052, 4.026, 14.995], [4.464, 8.661, 14.855], [3.443, 5.055, 16.198], [8.495, 6.132, 13.241], [6.272, 2.582, 14.352], [8.962, 9.932, 15.658], [9.107, 7.358, 16.379], [4.864, 4.736, 15.347], [7.011, 3.48, 18.298], [10.469, 1.3, 12.695], [9.881, 4.042, 17.808], [5.209, 0.628, 19.945]]}, "structure_after_r2SCAN": {"cell_angstrom": [10.5, 10.5, 29.0], "elements": "Si O O O O Si Si O O O Si O Si O O Si Si O Si Si O O O O O O O Si O O Si O O O O O O O Si O Si Si O O Si O Si O O O O Si O O O O Si O O O Si O O Si O O Si O O Si Si Si O Hf Hf O O O O O O O O Hf O Hf O O O O O Hf O Hf O Hf O O O O O Hf Hf O O Hf Hf O O O O O Hf Hf O O O O Hf Hf O O O O Hf Hf O O O O Hf Hf O O Hf Hf O Hf Hf O O O Hf O O Sr Sr Sr V O Sr O O V O Sr Sr O O O O O O", "tags": "0000010110110111001010101011001011000011011001010110110111100001101001002212221211111122212121211221211122121112221111221221121112222221122122111111111111111111111", "positions_angstrom": [[2.89, 8.423, 5.669], [7.888, 6.806, 6.017], [8.286, 2.009, 6.995], [9.665, 8.575, 5.521], [4.387, 8.602, 5.094], [8.937, 1.87, 12.278], [6.776, 9.222, 8.55], [4.279, 4.08, 9.089], [0.216, 4.876, 12.021], [8.072, 8.752, 7.686], [0.164, 10.195, 12.174], [10.308, 6.669, 10.151], [1.938, 3.24, 6.736], [7.747, 0.032, 9.209], [2.698, 6.11, 14.932], [8.763, 6.246, 9.666], [1.843, 8.073, 8.21], [3.144, 2.26, 6.256], [5.743, 9.497, 13.977], [1.388, 6.0, 6.211], [5.504, 2.374, 10.539], [4.971, 0.527, 5.504], [1.721, 9.784, 11.96], [1.742, 9.541, 5.312], [8.414, 5.013, 10.691], [8.966, 5.626, 8.205], [7.765, 7.455, 9.831], [9.045, 4.899, 12.18], [0.643, 9.047, 7.669], [0.4, 2.81, 6.432], [9.194, 0.67, 9.637], [2.182, 4.626, 5.973], [3.897, 8.324, 11.526], [8.664, 3.414, 12.741], [7.006, 9.18, 5.259], [5.868, 2.868, 5.948], [1.496, 6.551, 7.742], [10.315, 5.756, 5.913], [2.316, 8.415, 11.335], [5.785, 9.039, 9.848], [8.16, 8.385, 6.092], [4.154, 1.872, 11.343], [4.221, 2.096, 12.909], [10.125, 0.452, 6.041], [8.85, 5.644, 6.582], [2.835, 2.719, 10.778], [0.329, 9.528, 6.131], [2.059, 8.308, 9.754], [4.987, 1.571, 8.007], [8.861, 1.902, 10.649], [1.574, 7.12, 12.002], [9.874, 1.693, 7.013], [9.905, 10.074, 10.694], [3.987, 0.341, 10.798], [2.157, 7.042, 5.234], [5.697, 0.338, 14.918], [4.88, 9.529, 11.067], [2.171, 5.235, 10.291], [10.026, 9.211, 13.258], [5.635, 9.435, 7.424], [4.702, 1.822, 6.415], [6.578, 3.609, 8.31], [3.113, 8.473, 7.286], [0.938, 5.945, 11.036], [7.975, 0.955, 13.133], [1.97, 3.516, 8.321], [2.778, 3.891, 9.636], [10.328, 1.296, 8.498], [8.047, 4.34, 6.118], [5.359, 2.861, 9.002], [7.188, 3.207, 6.84], [5.518, 9.542, 5.81], [3.742, 2.174, 21.654], [0.241, 0.704, 23.047], [3.92, 10.225, 15.911], [7.237, 2.174, 21.658], [5.486, 4.661, 23.423], [5.492, 7.102, 23.474], [5.511, 8.664, 19.799], [5.493, 9.911, 23.42], [7.124, 6.321, 17.712], [3.869, 3.423, 18.073], [8.824, 8.714, 19.825], [3.752, 9.883, 19.41], [0.422, 1.587, 18.006], [0.323, 4.821, 19.35], [0.238, 4.702, 21.466], [0.236, 7.425, 21.661], [0.246, 9.953, 21.462], [9.077, 0.749, 19.594], [1.994, 9.908, 23.417], [5.502, 7.436, 18.162], [3.739, 4.702, 21.468], [3.575, 4.92, 19.344], [0.239, 2.176, 21.66], [7.264, 4.94, 19.316], [1.994, 8.933, 19.829], [3.74, 7.423, 21.664], [8.987, 4.661, 23.422], [9.178, 6.05, 19.206], [7.244, 7.421, 21.655], [2.37, 2.108, 17.354], [8.905, 7.674, 17.973], [4.134, 6.05, 17.306], [1.994, 1.85, 23.47], [3.742, 0.704, 23.045], [5.641, 2.258, 18.314], [8.985, 7.106, 23.481], [7.164, 8.812, 17.733], [9.271, 2.016, 15.944], [1.891, 5.949, 19.001], [3.746, 9.948, 21.463], [7.24, 5.955, 23.05], [8.988, 3.291, 21.949], [2.466, 0.745, 18.88], [5.834, 9.784, 12.35], [4.139, 9.009, 17.52], [9.003, 3.526, 19.808], [7.238, 0.706, 23.049], [8.989, 8.541, 21.946], [4.388, 1.325, 16.998], [1.987, 4.658, 23.422], [8.993, 9.914, 23.414], [5.386, 6.026, 19.572], [8.978, 2.215, 18.203], [1.989, 8.539, 21.946], [10.251, 9.278, 17.708], [1.916, 3.536, 19.799], [5.627, 3.537, 19.883], [5.487, 1.854, 23.476], [5.488, 3.294, 21.948], [5.492, 8.539, 21.947], [1.983, 7.1, 23.476], [7.24, 9.951, 21.465], [0.235, 5.954, 23.052], [7.315, 10.122, 19.348], [2.548, 3.644, 15.928], [1.99, 3.292, 21.946], [3.736, 5.953, 23.053], [8.034, 4.262, 15.307], [8.987, 1.854, 23.476], [7.241, 4.699, 21.467], [0.436, 10.307, 19.224], [7.329, 1.03, 17.8], [2.254, 0.81, 15.706], [7.114, 6.384, 15.138], [1.93, 2.613, 13.788], [0.344, 6.79, 14.376], [9.535, 3.706, 15.772], [7.06, 8.628, 14.246], [8.027, 8.518, 11.945], [0.18, 4.192, 14.653], [4.339, 8.842, 14.458], [3.597, 5.099, 15.861], [8.649, 6.159, 13.081], [6.334, 2.598, 14.215], [8.785, 10.014, 15.437], [9.223, 7.388, 16.034], [5.006, 4.694, 15.015], [7.232, 3.533, 17.89], [10.525, 1.306, 12.582], [10.103, 4.088, 17.438], [5.44, 0.696, 19.536]]}, "run_times": ["melt and quench of 2 cells with the learned potential PET-MAD, 64 runs (163 atoms): 2,560 to 5,248 s each on 4 vCPUs (AMD EPYC, Intel Xeon).", "r²SCAN relaxation, 128 runs (163 atoms): 107 to 1,574 s each on 16 vCPUs (AMD EPYC, Intel Xeon).", "HSE06 single point, 4 runs (163 atoms): 439 to 1,027 s each on 16 vCPUs (AMD EPYC, Intel Xeon)."]}